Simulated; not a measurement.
{"formula": "CaAgFeF6", "space_group": "P4_2nm", "property": "band gap", "method": {"name": "HSE06, without phonons or spin–orbit coupling", "program": "dft", "known_error": "In our tests on 44 magnetic insulators of 3d metals, HSE06 missed the measured gap, mostly an edge of absorption, by 0.7 eV on average, and was usually too wide."}, "notes": ["Whether the gap is direct is judged in the zone of the magnetic cell, which is twice as large as the crystal's primitive cell and folds its bands.", "Excitations within a partly filled d shell can absorb light far below this gap.", "The remaining notes are on the crystal's structure and ground state.", "r²SCAN+U can choose the wrong magnetic order, or give one to a crystal that really has none."], "structure": {"cell": {"a": 5.105, "c": 10.158}, "sites": [["Ag", "2a", 0, 0, 0], ["Ca", "2a", 0, 0, 0.3273], ["Fe", "2a", 0, 0, 0.6643], ["F", "4c", 0.1744, 0.1744, 0.5167], ["F", "4c", 0.1922, 0.1922, 0.799], ["F", "4c", 0.2317, 0.2317, 0.1763]], "relaxed_in": "r²SCAN+U (U = 2.5 eV on Fe)", "starting_structure": "a calculated one from the Alexandria database"}, "values": {"band_gap_eV": 3.45, "gap_type": "direct", "least_direct_gap_eV": 3.45, "sizes_of_the_largest_moments_within_atomic_spheres_μB": {"Fe": 4.13}}, "ground_state": {"method": "r²SCAN+U", "program": "dft", "energy_above_hull_meV_per_atom": 40, "band_gap_eV": 2.02, "magnetic_order": "antiferromagnetic"}, "run_times": {"this_property": ["HSE06 single point with band energies (36 atoms, 16 k-points, bands at 2 k-points, spin-polarised): 87 s on 32 vCPUs (AMD EPYC)."]}}